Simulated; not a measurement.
{"formula": "Au", "space_group": "Fm-3m", "property": "sound speeds, the Debye temperature, and rough estimates of the thermal conductivity", "method": {"name": "Christoffel's equation for sound, starting from the crystal as relaxed in MS2", "program": "VASP 6.6.1", "run_in": "MS2", "by_quantity": ["Debye temperature, longitudinal speed of sound, transverse speed of sound: MS2, from the elastic constants"], "in_general": "The elastic constants, from strained cells in the ground state's own method, give the speeds and the Debye temperature. Cahill's model gives the conductivity of a glass, and Slack's formula a rough one for the crystal, with no scattering calculated and the anharmonicity guessed from Poisson's ratio. In our test on 51 measured crystals, with r²SCAN's elastic constants, Slack's was typically off by a factor of 2.6, either way. The ground state's own program gives the stresses. Our own scripts fit the elastic constants to them, and apply the published formulas."}, "values": {"longitudinal_sound_speed_of_a_polycrystal_in_km/s": 3.31, "shear_sound_speed_of_a_polycrystal_in_km/s": 1.15, "Debye_mean_of_the_sound_speeds_in_km/s": 1.29, "highest_sound_speed_in_any_direction_in_km/s": 3.44, "lowest_sound_speed_in_any_direction_in_km/s": 0.85, "acoustic_impedance_of_a_polycrystal_in_MRayl": 63.9, "Debye_temperature_from_the_elastic_constants_in_K": 150, "least_lattice_thermal_conductivity_at_300_K_by_Cahill's_model_in_W/(m_K)": 0.45, "lattice_thermal_conductivity_at_300_K_by_Slack's_formula_in_W/(m_K)": null}, "structure": {"cell": {"a": 4.076}, "sites": [["Au", "4a", 0, 0, 0]], "relaxed_in": "MS2", "starting_structure": "a measured one from the Crystallography Open Database"}, "notes_on_the_results": {"notes": ["Sound, from the elastic constants by VASP's MS2: in a polycrystal 3.31 km/s lengthwise and 1.15 in shear, from a bulk modulus of 177 GPa, a shear modulus of 25.4 GPa and a density of 19.31 g/cm³. Its acoustic impedance is 63.9 MRayl.", "The three waves' speeds in km/s are 3.19, 1.40 and 1.40 along a. Over all directions they range from 0.85 to 3.44.", "Debye temperature: 150 K, from a mean speed of 1.29 km/s, which is over the single crystal's directions and weights the slowest waves most.", "Cahill's model gives 0.45 W/(m K) at 300 K for the conductivity that its lattice would have as a glass, which is roughly the least that it could have.", "In MS2 it is a metal, whose electrons carry and scatter heat, so Slack's estimate is left out."]}, "run_times": {"this_calculation": ["The learned potential PET-OMat, finite-difference Hessian to precondition DFT's relaxation, 2 runs (1 atom): 1 s each on 4 vCPUs (AMD EPYC).", "VASP, MS2 relaxation in a fixed cell for the elastic constants, 2 runs (1 atom, 28×28×28 k-mesh, 1 step): 2.8 to 3.6 min each on 16 vCPUs (AMD EPYC).", "Together these used 1.7 vCPU-hours."]}}